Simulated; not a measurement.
{"formula": "BaCo2(PO4)2", "space_group": "P-3", "property": "altermagnetism and spin splitting", "method": {"name": "r²SCAN+U (U = 2.3 eV on Co)", "program": "dft", "known_error": "Its classing of a given order agreed with a second analysis for all 137 antiferromagnets in our tests, so it is as sure as the calculated order and structure."}, "notes": ["In the calculated order, spins are opposed in all of the Co–Co pairs at 4.38 Å and in none at 5.34 Å. The real crystal's pattern can be another.", "The remaining notes are on the crystal's structure and ground state.", "A real form can lie above another if it is made at high pressure or temperature. DFT can also misrank two forms, as r²SCAN puts rutile above anatase, and hcp Co above bcc.", "In our tests on oxides, the gap in r²SCAN with a U missed measured ones by 0.5 eV on average, and was about as often too wide as too narrow.", "r²SCAN+U can choose the wrong magnetic order, or give one to a crystal that really has none."], "caution": "The crystal's structure or ground state is in some doubt; see the notes after the results.", "values": {"is_altermagnet": false, "largest_spin_moment_within_a_sphere_μB": 2.5}, "structure": {"cell": {"a": 5.341, "c": 8.11}, "sites": [["Ba", "1a", 0, 0, 0], ["Co", "2d", "1/3", "2/3", 0.3083], ["P", "2d", "1/3", "2/3", 0.7287], ["O", "2d", "1/3", "2/3", 0.5432], ["O", "6g", 0.0381, 0.4302, 0.7979]], "relaxed_in": "r²SCAN+U (U = 2.3 eV on Co)", "starting_structure": "a calculated one from the Materials Project"}, "ground_state": {"method": "r²SCAN+U", "program": "dft", "energy_above_hull_meV_per_atom": 24, "magnetic_order": "antiferromagnetic"}, "notes_on_the_results": {"notes": ["It isn't an altermagnet, since an inversion takes one spin's atoms to the other's, which makes the two spins' bands the same at every k-point. None of the orders that were searched is one.", "The remaining notes are on the crystal's structure and ground state.", "The crystal lies 24 meV per atom above another structure of this formula, a measured one (COD 2007824) in space group R-3."]}}